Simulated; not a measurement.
{"formula": "Y2RhPt9", "space_group": "P4/mmm", "property": "plasma frequency and Fermi velocity", "method": {"name": "r²SCAN", "program": "The DFT code and BoltzTraP2 26.3.1", "known_error": "In our tests on 28 metals, its plasma frequencies missed the measured ones by 13% in the median and were mostly too high, most of all in the magnets Fe and FeSn, at 1.7 and 2.6 times the measured."}, "notes": ["BoltzTraP2 interpolated the bands from 11979 irreducible k-points. The sums over the Fermi surface are at 300 K, without spin–orbit coupling. The plasma frequency is Drude's, unscreened. All electrons are taken to have one mean free path λ, which isn't calculated. Correlations that make electrons heavier are left out.", "These are the figures of the magnetic order that is given, and can change much with that order.", "The remaining notes are on the crystal's structure and ground state.", "The magnetic orders were compared without spin–orbit coupling, which is strong on Rh, and can change which is lowest.", "r²SCAN can give a metal moments that are too large, or that the real one lacks, and can choose the wrong order."], "structure": {"cell": {"a": 4.033, "c": 12.185}, "sites": [["Y", "2g", 0, 0, 0.3299], ["Rh", "1a", 0, 0, 0], ["Pt", "1c", 0.5, 0.5, 0], ["Pt", "2e", 0, 0.5, 0.5], ["Pt", "2h", 0.5, 0.5, 0.3281], ["Pt", "4i", 0, 0.5, 0.1559]], "relaxed_in": "r²SCAN", "starting_structure": "a calculated one from the Alexandria database"}, "values": {"plasma_frequency_eV": 3.72, "rms_fermi_velocity_1e5_m_per_s": 3.22, "resistivity_times_mean_free_path_1e-16_ohm_m2": 13.6, "lowest_plasma_frequency_eV": 2.31, "highest_plasma_frequency_eV": 4.26, "resistivity_times_mean_free_path_along_best_axis_1e-16_ohm_m2": 10.9, "resistivity_times_mean_free_path_along_worst_axis_1e-16_ohm_m2": 27.0, "spin_polarisation_of_current_percent": 8}, "ground_state": {"method": "r²SCAN", "program": "dft", "energy_above_hull_meV_per_atom": 61, "magnetic_order": "ferromagnetic"}, "notes_on_the_results": {"notes": ["The plasma frequency is 4.26 eV in the ab plane and 2.31 along c, with a root mean square of 3.72.", "The resistivity times λ is 10.9 × 10⁻¹⁶ Ω m² in the ab plane and 27.0 along c, with a harmonic mean of 13.6.", "The mean plasma frequency is 2.74 eV for the majority spin and 2.52 eV for the minority spin, which add in squares. In these sums the two spins have 0.38 and 0.47 states per eV and atom, with root-mean-square velocities of 3.56 and 2.92 × 10⁵ m/s. With one relaxation time, the current's spin polarisation is 8%, in favour of the majority spin."]}, "run_times": {"this_property": ["r²SCAN single point with band energies, 59 runs (12 atoms, 484 k-points, spin-polarised): from 19 s (bands at 50 k-points) to 57 s (bands at 368 k-points) on 16 vCPUs, summing to 32 min.", "BoltzTraP2, band interpolation and Boltzmann transport, 5 runs (12 atoms, 23 bands): from 5 s (50 irreducible k-points) to 27 s (1,683 irreducible k-points) on 4 vCPUs (Intel Xeon), summing to 62 s.", "BoltzTraP2, band interpolation and Boltzmann transport, 2 runs (12 atoms, 23 bands): 2.3 min (4,416 irreducible k-points) and 12 min (11,979 irreducible k-points) on 32 vCPUs.", "Together these used 16 vCPU-hours."]}}